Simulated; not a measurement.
{"formula": "MgCr2Se4", "space_group": "Fd-3m", "property": "lattice thermal conductivity", "of": {"temperature_K": 300}, "method": {"name": "the phonons' Boltzmann equation with three-phonon, four-phonon and isotope scattering but none by spins, and wave-like tunnelling between branches, on forces from r²SCAN", "program": "The DFT code, phono3py 4.13 and FourPhonon 1.3, with our own scripts for the force constants", "known_error": "In our test of r²SCAN near 300 K on 44 crystals that are bonded in three dimensions, it lay typically 13% above single crystals' measured values and 50% above polycrystals', and one in ten was off by a factor of 2. None of those was a metal or a magnet, or held hydrogen."}, "notes": ["The conductivity is a mean over directions, for the perfect lattice as it is at 0 K, whether or not that survives to this temperature.", "The force constants were fitted to the forces in 44 randomly displaced supercells, with Born charges found by perturbation theory with PBEsol+U, on the crystal as relaxed in that, with a U of 2.8 eV on Cr.", "The forces are those of the ferromagnetic state that was calculated, at 0 K. Heat that the spins carry is left out, and so is their scattering of phonons. That scattering would lower the lattice's part, above all where the spins are disordered. In our test at 300 K, MnF₂, MnO and MnTe, and NiO and Fe₂O₃ with a U, came out at 0.7 to 1.4 times their measured conductivities, but Cr₂O₃ at 3.4 times.", "The strongest bonds set the cubic forces' share, which says little of a loosely held atom.", "The carriers' medians are weighted by the heat that each mode carries, and that of the free path needn't be the product of the other two. These medians follow whichever modes still carry the heat, so more scattering can raise them.", "Branches are counted from the lowest at each wavevector.", "The phonons' mesh has 729 wavevectors, and a listed mode's share of the heat is that of all its equivalent wavevectors together. The modes nearest Γ also stand for the longer waves that the mesh misses, so their shares, and those of the lowest frequencies, depend on the mesh.", "Tunnelling between branches is in the conductivity, and is left out of the shares of the heat and of the medians.", "The crystal is taken as perfectly ordered, and any mixing of its elements on one kind of site, as in a solid solution, would usually lower the conductivity, and greatly if their masses differ widely.", "The heat capacity and the diffusivity too are the vibrations' alone.", "Wavevectors q are in the reciprocal axes of the conventional cell.", "The remaining notes are on the crystal's structure and ground state.", "r²SCAN can choose the wrong magnetic order, or give one to a crystal that really has none."], "caution": "The crystal's structure or ground state is in some doubt; see the notes after the results.", "values": {"conductivity_W_per_m_K": 13, "isotopically_pure_conductivity_W_per_m_K": 14, "conductivity_in_100_nm_grains_W_per_m_K": 5.5, "frequency_below_which_heat_is_carried_in_100_nm_grains_cm-1": {"50%": 61, "90%": 128}, "percent_of_heat_by_the_lowest_three_branches_in_100_nm_grains": 64, "lattice_thermal_diffusivity_mm2_per_s": 7.4, "isochoric_heat_capacity_MJ_per_m3_K": 1.75, "heat_carriers": {"median_free_path_nm": 130, "median_speed_km_per_s": 2.5, "median_lifetime_ps": 52, "percent_of_heat_capacity_that_carries_half_the_heat": 1.1}, "frequency_below_which_heat_is_carried_cm-1": {"50%": 48, "90%": 105}, "percent_of_heat_by_frequency_cm-1": {"0 to 20": 13, "20 to 40": 26, "40 to 60": 31, "60 to 80": 12, "80 to 100": 6, "100 to 120": 6, "120 to 140": 2, "over 140": 3}, "percent_of_heat_by_branch": {"1": 23, "2": 34, "3": 25, "4": 0, "5": 3, "6": 5, "7 to 42": 10}, "modes_that_carry_the_most_heat": [{"branch": 3, "at": "q = (1/9, 1/9, 1/9)", "equivalent_wavevectors": 8, "frequency_cm-1": 30, "speed_km_per_s": 5.0, "lifetime_ps": 140, "percent_of_heat": 7.0}, {"branch": 3, "at": "q = (1/3, 1/9, 1/9)", "equivalent_wavevectors": 24, "frequency_cm-1": 53, "speed_km_per_s": 4.3, "lifetime_ps": 58, "percent_of_heat": 4.8}, {"branch": 3, "at": "q = (2/9, 2/9, 0)", "equivalent_wavevectors": 12, "frequency_cm-1": 47, "speed_km_per_s": 4.4, "lifetime_ps": 74, "percent_of_heat": 3.5}, {"branch": 2, "at": "q = (1/3, 1/9, 1/9)", "equivalent_wavevectors": 24, "frequency_cm-1": 30, "speed_km_per_s": 2.5, "lifetime_ps": 120, "percent_of_heat": 3.4}, {"branch": 2, "at": "q = (2/9, 2/9, 0)", "equivalent_wavevectors": 12, "frequency_cm-1": 28, "speed_km_per_s": 2.8, "lifetime_ps": 170, "percent_of_heat": 3.2}, {"branch": 2, "at": "q = (1/9, 1/9, 1/9)", "equivalent_wavevectors": 8, "frequency_cm-1": 14, "speed_km_per_s": 2.2, "lifetime_ps": 300, "percent_of_heat": 3.1}, {"branch": 1, "at": "q = (1/9, 1/9, 1/9)", "equivalent_wavevectors": 8, "frequency_cm-1": 14, "speed_km_per_s": 2.2, "lifetime_ps": 300, "percent_of_heat": 3.1}, {"branch": 1, "at": "q = (2/9, 0, 0)", "equivalent_wavevectors": 6, "frequency_cm-1": 20, "speed_km_per_s": 2.8, "lifetime_ps": 250, "percent_of_heat": 2.8}], "heat_capacity_weighted_anharmonic_linewidth_percent_of_frequency": 0.53, "cubic_forces_at_classical_thermal_displacements_percent_of_harmonic": 17, "four_phonon_percent_of_heat_carrying_phonons_scattering": 5, "tunnelling_percent_of_conductivity": 2}, "structure": {"origin_choice": 2, "cell": {"a": 10.717}, "sites": [["Mg", "8a", 0.125, 0.125, 0.125], ["Cr", "16d", 0.5, 0.5, 0.5], ["Se", "32e", 0.2623, 0.2623, 0.2623]], "relaxed_in": "r²SCAN", "starting_structure": "a calculated one from the Materials Project"}, "ground_state": {"method": "r²SCAN", "program": "dft", "energy_above_hull_meV_per_atom": 0, "magnetic_order": "ferromagnetic"}, "notes_on_the_results": {"notes": ["The conductivity would be 6% higher without four-phonon scattering, and 1% lower in the relaxation-time approximation.", "Our own correction for the longest sound waves, which phono3py's mesh samples poorly, gives 11% of the conductivity.", "The grains' walls are taken to scatter every phonon. The conductivity in grains includes 0.17 W/(m K) of tunnelling, which was calculated again with the walls' scattering added to the modes' widths.", "By the fitted force constants, the lowest optical mode at Γ is 90 cm⁻¹, with 75% of its kinetic energy on Se and 25% on Cr; and the lowest mode of the waves that double the cell, at L, is 48 cm⁻¹, moving the atoms mostly across the wavevector, with 74% of its kinetic energy on Se and 23% on Cr. A mode can be low because its atoms are heavy, so these shares needn't show which atom is held most loosely.", "A separate calculation of its harmonic spectrum, by frozen waves, found no imaginary mode at its own wavevectors.", "The remaining notes are on the crystal's structure and ground state.", "Without a U, the gap in r²SCAN of a compound with moments on an open d shell can be several times too narrow."]}, "run_times": {"this_property": ["Drawing of randomly displaced supercells: 1 s on 4 vCPUs (AMD EPYC).", "r²SCAN single point, 48 runs (spin-polarised): from 25 s (42 atoms, 9 k-points) to 1.7 min (70 atoms, 12 k-points) on 16 vCPUs, summing to 39 min.", "PBEsol+U single point, 3 runs (14 atoms, spin-polarised): from 8 s (3×3×3 k-mesh) to 16 s (128 k-points) on 4 vCPUs (AMD EPYC), summing to 35 s.", "PBEsol+U relaxation (14 atoms, 4×4×4 k-mesh, spin-polarised, 5 steps): 21 s on 4 vCPUs (AMD EPYC).", "PBEsol+U single point with band energies, 3 runs (14 atoms, 5×5×5 k-mesh, spin-polarised): from 18 s (bands at 17 k-points) to 25 s (bands at 33 k-points) on 4 vCPUs (AMD EPYC), summing to 61 s.", "PBEsol+U DFPT permittivity and Born charges with their ground state (14 atoms, 4×4×4 k-mesh, further k-points of its own for the field's response, spin-polarised): 33 s on 16 vCPUs (AMD EPYC).", "phono3py and FourPhonon, phonon Boltzmann transport with three-phonon scattering and randomly sampled four-phonon processes, after a fit of force constants to given forces (14 atoms, 729 three-phonon q-points): 2.9 min on 16 vCPUs (AMD EPYC).", "Together these used 11 vCPU-hours."]}}